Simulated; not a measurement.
{"formula": "RbKIn2Te4", "space_group": "I422", "property": "effective masses", "method": {"name": "r²SCAN+rVV10 without spin–orbit coupling or phonons, as the bare bands' conductivity masses, averaged over each edge's carriers at 300 K", "program": "The DFT code and BoltzTraP2 26.3.1", "known_error": "In our tests against HSE06 with spin–orbit coupling, r²SCAN's mean masses were 8% off for the electrons of 12 semiconductors and 13% off for the holes of nine, which were mostly too light."}, "notes": ["A carrier's mass is the harmonic mean over directions.", "The distance to the next band is the least at one k-point, among the states within 0.1 eV of the edge.", "Spin–orbit coupling on its heavy atoms can change the masses markedly.", "Coordinates of k are in the reciprocal axes of the conventional cell.", "The remaining notes are on the crystal's structure and ground state.", "The gap in r²SCAN+rVV10 is typically 20 to 30% too narrow, by our tests.", "With spin–orbit coupling a gap in r²SCAN+rVV10 is usually too narrow, so it needn't be nearer the real one than the gap without."], "caution": "Some of these results are doubtful; see the notes after them.", "values": {"electron_mass_mₑ": 0.31, "electron_masses_by_direction_mₑ": {"in the ab plane": 0.34, "along c": 0.27}, "electron_density_of_states_mass_mₑ": 0.3, "effective_density_of_conduction_states_at_300_K_per_cm3": 4.2e+18, "conduction_bottom_at": "zone-boundary point k = (1, 0, 0)", "distance_to_the_next_conduction_band_eV": 1.86, "hole_mass_mₑ": 0.75, "hole_masses_by_direction_mₑ": {"in the ab plane": 0.64, "along c": 1.1}, "hole_density_of_states_mass_mₑ": 2.2, "effective_density_of_valence_states_at_300_K_per_cm3": 7.9e+19, "valence_top_at": "near k = (0.21, 0.21, 0)", "distance_to_the_next_valence_band_eV": 0.0}, "structure": {"cell": {"a": 8.717, "c": 7.362}, "sites": [["Rb", "2a", 0, 0, 0], ["K", "2b", 0, 0, 0.5], ["In", "4c", 0, 0.5, 0], ["Te", "8j", 0.1741, 0.6741, 0.25]], "relaxed_in": "r²SCAN+rVV10", "starting_structure": "a calculated one from the Open Quantum Materials Database"}, "ground_state": {"method": "r²SCAN+rVV10", "program": "dft", "energy_above_hull_meV_per_atom": 2, "magnetic_order": "none"}, "notes_on_the_results": {"notes": ["With spin–orbit coupling the valence top is at Γ, so the holes' masses may differ from these."]}, "run_times": {"this_property": ["r²SCAN+rVV10 single point with band energies, 2 runs (8 atoms, 32 k-points): 10 s (bands at 1 k-point) and 19 s (bands at 27 k-points) on 4 vCPUs (Intel Xeon).", "r²SCAN+rVV10 single point with band energies, 5 runs (8 atoms, 32 k-points): from 16 s (bands at 157 k-points) to 40 s (bands at 245 k-points) on 16 vCPUs, summing to 1.9 min.", "BoltzTraP2, band interpolation and Boltzmann transport (8 atoms, 5 bands, 641 irreducible k-points): 17 s on 4 vCPUs (AMD EPYC).", "Together these used 33 vCPU-minutes."]}}